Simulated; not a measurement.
{"series": "Loss of a proton from M(III) with 2 × acetate, at a net charge of +1", "what_changes": "the element M", "about": "These values are gathered from the members' own records, and the series may have further members that aren't given here. A pair of members is compared in the methods that have both. The methods disagree on it if two put it in opposite orders, each by more than any stated margin, and it's otherwise too close to tell if one is within that margin. Signs are counted likewise. A percentage is null where the mean size is within the margin. Agreement between methods doesn't show that they're right.", "quantities": [{"quantity": "pKa, with 12 outer waters", "methods_and_checks": ["Single points in def2-TZVPD and SMD water, with any CCSD(T) in a local approximation (DLPNO) and near its basis limit, on B3LYP-D4's structures and vibrations of the lowest forms that a learned potential proposed, at 25 °C. Any CCSD(T) has ωB97M-V's outer waters. All methods share their arrangements, which scatter by about 6 kJ/mol a solute, so small differences between members may be chance. Against 183 pKa values of complexes and oxoacids that were measured, or follow from measured constants, ωB97M-V's values with 12 outer waters were 1.6 powers of ten off on average (26% of their mean size), with a mean error of −0.3. The other methods' average misses were: PBE0-D3(BJ) 2.2, r²SCAN-D4 2.6, CCSD(T) 2.1 (on 81). Between like-charged cases that differ only in the ion or the ligand, the 1548 changes were off by 55% of their measured mean size, and 90% of the 1221 of a power of ten or more had the right sign. Within one oxidation state, the 563 changes were off by 80% of their measured mean size, and 85% of the 362 of a power of ten or more had the right sign. The check of ωB97M-V, whose marks were 2 powers of ten, 50% and 85%, was missed. "], "members": [{"member": "Ru", "note": "[Ru(C₂H₃O₂)₂(H₂O)₄]⁺ ⇌ [Ru(C₂H₃O₂)₂(OH)(H₂O)₃] + H⁺.", "ωB97M-V": 3.4, "PBE0-D3(BJ)": 2.6, "r²SCAN-D4": 1.4}, {"member": "Ce", "note": "[Ce(C₂H₃O₂)₂(H₂O)₆]⁺ ⇌ [Ce(C₂H₃O₂)₂(OH)(H₂O)₃] + 2 H₂O + H⁺.", "ωB97M-V": 11.6, "PBE0-D3(BJ)": 8.1, "r²SCAN-D4": 8.2}], "agreement": {"margin": 0.5, "all methods": {"on_each_member's_sign": {"agree": 2, "disagree": 0}, "on_each_pair's_order": {"agree": 1, "disagree": 0}}, "PBE0-D3(BJ) against ωB97M-V": {"on_each_member's_sign": {"agree": 2, "disagree": 0}, "on_each_pair's_order": {"agree": 1, "disagree": 0}, "mean_difference": -2.15, "mean_absolute_difference_as_percent_of_the_mean_size": 28.7, "mean_absolute_difference_in_changes_between_members_as_percent_of_their_mean_size": 32.9}, "r²SCAN-D4 against ωB97M-V": {"on_each_member's_sign": {"agree": 2, "disagree": 0}, "on_each_pair's_order": {"agree": 1, "disagree": 0}, "mean_difference": -2.7, "mean_absolute_difference_as_percent_of_the_mean_size": 36.0, "mean_absolute_difference_in_changes_between_members_as_percent_of_their_mean_size": 17.1}}}, {"quantity": "pKa, with no outer waters", "methods_and_checks": ["Single points in def2-TZVPD and SMD water, with any CCSD(T) in a local approximation (DLPNO) and near its basis limit, on B3LYP-D4's structures and vibrations of the lowest forms that a learned potential proposed, at 25 °C. Each species' form was chosen by ωB97M-V, allowing for outer waters, and so needn't be its lowest without them, or in another method. Against 184 pKa values of complexes and oxoacids that were measured, or follow from measured constants, ωB97M-V's values with no outer waters were 3.7 powers of ten off on average (61% of their mean size), with a mean error of −1.6. The other methods' average misses were: PBE0-D3(BJ) 3.7, r²SCAN-D4 3.6, LC-ωPBE-D3(BJ) 3.8, CCSD(T) 4.3 (on 98). Between like-charged cases that differ only in the ion or the ligand, the 1583 changes were off by 91% of their measured mean size, and 87% of the 1256 of a power of ten or more had the right sign. Within one oxidation state, the 564 changes were off by 118% of their measured mean size, and 85% of the 363 of a power of ten or more had the right sign. The check of ωB97M-V, whose marks were 2 powers of ten, 50% and 85%, was missed. "], "members": [{"member": "Ru", "note": "[Ru(C₂H₃O₂)₂(H₂O)₄]⁺ ⇌ [Ru(C₂H₃O₂)₂(OH)(H₂O)₃] + H⁺.", "ωB97M-V": -0.4, "PBE0-D3(BJ)": 1.6, "r²SCAN-D4": -0.2, "LC-ωPBE-D3(BJ)": 2.3}, {"member": "Ce", "note": "[Ce(C₂H₃O₂)₂(H₂O)₆]⁺ ⇌ [Ce(C₂H₃O₂)₂(OH)(H₂O)₃] + 2 H₂O + H⁺.", "ωB97M-V": 9.3, "PBE0-D3(BJ)": 11.2, "r²SCAN-D4": 10.3, "LC-ωPBE-D3(BJ)": 10.5}], "agreement": {"margin": 0.5, "all methods": {"on_each_member's_sign": {"agree": 1, "disagree": 0, "too_close_to_tell": 1}, "on_each_pair's_order": {"agree": 1, "disagree": 0}}, "PBE0-D3(BJ) against ωB97M-V": {"on_each_member's_sign": {"agree": 1, "disagree": 0, "too_close_to_tell": 1}, "on_each_pair's_order": {"agree": 1, "disagree": 0}, "mean_difference": 1.95, "mean_absolute_difference_as_percent_of_the_mean_size": 40.2, "mean_absolute_difference_in_changes_between_members_as_percent_of_their_mean_size": 1.0}, "r²SCAN-D4 against ωB97M-V": {"on_each_member's_sign": {"agree": 1, "disagree": 0, "too_close_to_tell": 1}, "on_each_pair's_order": {"agree": 1, "disagree": 0}, "mean_difference": 0.6, "mean_absolute_difference_as_percent_of_the_mean_size": 12.4, "mean_absolute_difference_in_changes_between_members_as_percent_of_their_mean_size": 8.2}, "LC-ωPBE-D3(BJ) against ωB97M-V": {"on_each_member's_sign": {"agree": 1, "disagree": 0, "too_close_to_tell": 1}, "on_each_pair's_order": {"agree": 1, "disagree": 0}, "mean_difference": 1.95, "mean_absolute_difference_as_percent_of_the_mean_size": 40.2, "mean_absolute_difference_in_changes_between_members_as_percent_of_their_mean_size": 15.5}}}]}